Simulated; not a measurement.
{"property": "adsorption energy", "adsorbate": "SiH4", "adsorbate_name": "silane", "adsorbate_formula": "H4Si", "surface": "bare CoSi₂(111), ending in a Si–Co–Si trilayer", "series": ["Adsorption of the hydrides of Si, P, S and Cl on bare CoSi₂(111), ending in a Si–Co–Si trilayer, changing the element", "Adsorption of the chlorosilanes on bare CoSi₂(111), ending in a Si–Co–Si trilayer, changing the number of Cl", "Adsorption of the methylsilanes on bare CoSi₂(111), ending in a Si–Co–Si trilayer, changing the number of methyl groups", "Adsorption of the dimethylaminosilanes on bare CoSi₂(111), ending in a Si–Co–Si trilayer, changing the number of amino groups", "Adsorption of SiHx on bare CoSi₂(111), ending in a Si–Co–Si trilayer, changing the number of H", "Adsorption of the compounds SiX4 on bare CoSi₂(111), ending in a Si–Co–Si trilayer, changing the ligands", "Adsorption of the compounds MH4 on bare CoSi₂(111), ending in a Si–Co–Si trilayer, changing the central atom M", "Adsorption of SiH4 on bare silicides and aluminides, changing the compound"], "definition": "The energy of the slab with one adsorbate, less those of the relaxed clean slab and the free adsorbate, so that a negative one means binding. It has no zero-point, thermal or spin–orbit term.", "method": "Plane-wave PAW DFT, with a dipole correction and Gaussian smearing of 0.2 eV, extrapolated to none. r²SCAN+rVV10 relaxed the slabs at a cutoff of 570 eV with a shifted 3×3 mesh. rev-vdW-DF2 and vdW-DF2 each relaxed the lowest structure and its references again, with no search of its own (so a looser form may be lower in it) and with the slab scaled to its own lattice, at 510 eV (570 for vdW-DF2). The free adsorbate is in a box, at Γ with 0.01 eV of smearing. The DFT code's cutoffs are the middle of a smooth edge, and its single points have its search for lower electronic states. The slab's runs have no spin.", "slab": "The slab was cut from the bulk crystal, with 3 Si–Co–Si trilayers. The lowest is held at the bulk's places. Its cell has 54 Si and 27 Co, and one adsorbate on one side, which is 0.91 per nm².", "search": "The learned potential PET-MAD with D3 and another learned potential proposed poses from 208 starts and 48 further moves. DFT took a few steps in 13 trials, and went on to relax 4. The search was for the whole molecule, and didn't look for its reactions, whose products may lie much lower. Starts were put in contact, so a barrier may lie between the gas and a structure here.", "known_errors": "This sort of face wasn't checked against measurements. On others r²SCAN+rVV10 mostly bound small adsorbates too strongly, with mean errors of 23% for atoms, radicals and CO on bare metals, 31% for other molecules there and 41% on bare conducting compounds. Against the RPA on its own structures, on Cu, Ru, Mo and TiN, r²SCAN+rVV10 bound molecules more strongly by 0.42 eV on average (44%, in 38 cases), and atoms and radicals by 0.45 eV (12%, in 17). rev-vdW-DF2 did so by 21% and 13%. In 70 random cases, two searches that were at least as thorough as this one differed by over 0.05 eV in five (by up to 1.2 eV, or about 50%), and in a sixth only one of them found a minimum with the molecule whole. So a lower structure is missed in a few per cent or more. In 25 cases, 1.3 to 2 times the area moved the energy by 0.02 eV on average (1%), and 0.19 at most. On ten metallic faces two more held layers moved CO's and O's energies by 0.06 eV on average (2%), and by 0.13 at most.", "adsorption_energy_eV": {"r²SCAN+rVV10": -0.2, "rev-vdW-DF2": -0.2, "vdW-DF2": -0.19}, "agreement": "The 3 functionals agree on the sign. They span 0.01 eV, or 5% of r²SCAN+rVV10's value.", "lower_product_from_another_start": {"about": "So in r²SCAN+rVV10 the whole adsorbate is at best metastable. The barrier to this wasn't calculated and may be high, and other products may lie lower.", "binding": "It is split into SiH3 (bonded to the surface's Co) and H (bonded to the surface's Co and Si). Within the adsorbate 1 Si–H bond opened.", "energy_from_the_same_zero_eV": {"r²SCAN+rVV10": -1.72, "rev-vdW-DF2": -1.41, "vdW-DF2": -0.47}}, "in_r²SCAN+rVV10": {"geometry": {"about": "A bond here is a distance within 0.4 Å of the sum of two covalent radii, or 0.3 Å with H.", "binding": "No atom of it is within bonding distance of the surface, and it has no ordinary hydrogen bond.", "pair_that_comes_nearest_to_a_bond_ang": {"adsorbate Si to surface Co": 4.15}, "height_of_its_lowest_Si_over_the_outermost_Si_ang": 3.46, "its_most_changed_bonds_free_and_adsorbed_ang": {"Si–H": [[1.481, 1.484], [1.481, 1.483], [1.481, 1.483], [1.481, 1.483]]}, "largest_move_in_the_slab_but_for_H_ang": {"Co": 0.03}, "shortest_distance_to_its_periodic_images_ang": 8.84}, "parts_of_the_energy_eV": {"straining_the_slab": 0.0, "straining_the_adsorbate": 0.0, "joining_the_two_in_those_shapes": -0.2}, "rVV10's_term_within_the_whole_eV": -0.14, "bader_charges_e": {"net_on_the_adsorbate's_atoms": -0.02}, "dipole_of_the_free_adsorbate_debye": 0.0, "work_function_clean_and_covered_eV": [5.33, 5.29], "d_band_centre_of_the_clean_site_from_the_fermi_level_eV": {"Co": -1.28}, "vibrations": {"about": "Harmonic and unscaled. The slab is fixed. Modes against the surface are rough, and those under 100 cm⁻¹ aren't listed.", "free_per_cm": [2243, 2243, 2242, 2233, 977, 977, 908, 907, 907], "adsorbed_per_cm": [2229, 2224, 2224, 2217, 965, 965, 898, 898, 887, 162, 162], "change_of_zero_point_energy_on_adsorption_eV": 0.02}, "structure": {"about": "In Å, from the slab's nearest atom, with z along the outward normal.", "cell_ang": [[11.259, 0.0, 0.0], [-5.629, 9.75, 0.0], [0.0, 0.0, 25.0]], "adsorbate": ["Si -0.02 -2.16 3.47", "H -1.22 -1.46 2.97", "H -0.02 -3.56 2.98", "H -0.02 -2.16 4.96", "H 1.20 -1.47 2.99"], "nearest_atoms_of_the_slab": ["Si 0.00 0.00 0.00", "Si -1.88 -3.25 0.00", "Si 1.87 -3.25 0.00", "Co 0.00 -2.17 -0.67", "Si -3.75 0.00 0.02", "Si 0.00 -6.50 0.02", "Si 3.75 0.00 0.02", "Co -3.75 -2.17 -0.64", "Co -1.87 1.08 -0.64", "Si -1.88 -1.08 -1.44"]}}, "as_the_other_functionals_relaxed_it": {"rev-vdW-DF2": {"lattice_longer_by_percent": 0.8, "distance_from_its_Si_to_Co_ang": 4.19}, "vdW-DF2": {"lattice_longer_by_percent": 3.1, "distance_from_its_Si_to_Co_ang": 4.42}}, "orbital_levels_from_the_vacuum_eV": {"about": "An empty level within 1.2 eV of the vacuum is left out.", "r²SCAN+rVV10": {"free_adsorbate": {"highest_filled": -8.83}}}, "runs_below": "They are those on the slab with its adsorbate, and any that ran out of memory. The references' had like inputs, and are left out with their warnings. The first steps were stopped after six on purpose, which the DFT code can call a failure.", "run_times": ["relaxations with a learned potential, and not DFT (86 atoms): 20 s on one shared H100.", "search for poses with the learned potential PET-MAD-S 1.6.0 and D3 (86 atoms): 845 s on 16 vCPUs (Intel Xeon).", "r²SCAN+rVV10 first steps from several poses in the DFT code, 4 runs (86 atoms): 700 to 1,127 s each on 8 vCPUs (AMD EPYC).", "r²SCAN+rVV10 relaxation (86 atoms): 290 s on 8 vCPUs (AMD EPYC).", "r²SCAN+rVV10 forces at displaced structures, for vibrations, in the DFT code (86 atoms): 3,203 s on 8 vCPUs (AMD EPYC).", "r²SCAN+rVV10 single point, 2 runs (86 atoms): 343 to 452 s each on 8 vCPUs (AMD EPYC).", "rev-vdW-DF2 relaxation, 2 runs (86 atoms): 147 to 151 s each on 8 vCPUs (AMD EPYC).", "rev-vdW-DF2 single point, 2 runs (86 atoms): 69 to 95 s each on 8 vCPUs (AMD EPYC).", "vdW-DF2 relaxation, 2 runs (86 atoms): 260 to 368 s each on 8 vCPUs (AMD EPYC).", "vdW-DF2 single point, 2 runs (86 atoms): 85 to 118 s each on 8 vCPUs (AMD EPYC)."]}